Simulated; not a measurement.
{"formula": "Na2MnO2", "space_group": "C2/c", "property": "electric field gradients and quadrupole couplings", "method": {"name": "r²SCAN+U (U = 1.7 eV on Mn)", "program": "dft", "known_error": "In our tests on 74 crystals, none a known magnet or with a U, 83 quadrupole couplings lay typically 10% from the measured ones, but small ones can be far off, and in four salts with nearly degenerate d orbitals Fe's Mössbauer splittings were mostly 1.6 to 3 times too large."}, "notes": ["The gradients are for atoms at rest. Vzz is the tensor's principal value of largest size. A coupling is the size of eQVzz/h, for the isotope's tabulated quadrupole moment Q (Stone, IAEA, INDC(NDS)-0833, 2021). A site's number counts its element's sites in the structure's order.", "The gradients are those of the magnetic state, whose order, uneven filling of the orbitals or slight distortion can give a site a gradient or an asymmetry that the structure's symmetry forbids. Where it makes a site's atoms differ, the largest is given. An NQR line leaves out the hyperfine field of that order, which would split it.", "The remaining notes are on the crystal's structure and ground state.", "In our tests on oxides of divalent Mn or Ni, the gap in r²SCAN with a U was mostly too narrow, by up to 1.8 eV.", "r²SCAN+U can choose the wrong magnetic order, or give one to a crystal that really has none."], "caution": "Some of these results are doubtful; see the notes after them.", "values": {"sites": {"Na1": {"Vzz_1e21_V_per_m2": 2.14, "asymmetry": 0.29, "Vzz_axis": "at 84° to its shortest bond (to O)", "isotope": "23Na", "quadrupole_coupling_size_MHz": 5.39, "highest_NQR_line_MHz": 2.73}, "Na2": {"Vzz_1e21_V_per_m2": -2.15, "asymmetry": 0.01, "Vzz_axis": "towards a neighbouring O", "isotope": "23Na", "quadrupole_coupling_size_MHz": 5.41, "highest_NQR_line_MHz": 2.7}, "Na3": {"Vzz_1e21_V_per_m2": 1.44, "asymmetry": 0.6, "Vzz_axis": "at 61° to its shortest bond (to O)", "isotope": "23Na", "quadrupole_coupling_size_MHz": 3.62, "highest_NQR_line_MHz": 1.92}, "Na4": {"Vzz_1e21_V_per_m2": -1.7, "asymmetry": 0.84, "Vzz_axis": "towards a neighbouring O", "isotope": "23Na", "quadrupole_coupling_size_MHz": 4.29, "highest_NQR_line_MHz": 2.38}, "Mn1": {"Vzz_1e21_V_per_m2": -4.03, "asymmetry": 0.51, "isotope": "55Mn", "quadrupole_coupling_size_MHz": 32.2, "highest_NQR_line_MHz": 9.22}, "Mn2": {"Vzz_1e21_V_per_m2": 1.34, "asymmetry": 0.96, "isotope": "55Mn", "quadrupole_coupling_size_MHz": 10.7, "highest_NQR_line_MHz": 2.84}, "O1": {"Vzz_1e21_V_per_m2": 2.81, "asymmetry": 0.37, "isotope": "17O", "quadrupole_coupling_size_MHz": 1.74, "highest_NQR_line_MHz": 0.509}, "O2": {"Vzz_1e21_V_per_m2": 3.41, "asymmetry": 0.49, "isotope": "17O", "quadrupole_coupling_size_MHz": 2.11, "highest_NQR_line_MHz": 0.607}, "O3": {"Vzz_1e21_V_per_m2": -2.31, "asymmetry": 0.98, "isotope": "17O", "quadrupole_coupling_size_MHz": 1.43, "highest_NQR_line_MHz": 0.38}}}, "structure": {"cell": {"a": 12.446, "b": 11.942, "c": 6.082, "beta": 118.1}, "sites": [["Na", "4e", 0, 0.0621, 0.25], ["Na", "4e", 0, 0.8049, 0.25], ["Na", "8f", 0.1037, 0.4263, 0.7281], ["Na", "8f", 0.1987, 0.2045, 0.2605], ["Mn", "4e", 0, 0.3191, 0.25], ["Mn", "8f", 0.2114, 0.0789, 0.743], ["O", "8f", 0.1021, 0.3855, 0.0981], ["O", "8f", 0.1138, 0.2142, 0.533], ["O", "8f", 0.1615, 0.0574, 0.0146]], "relaxed_in": "r²SCAN+U (U = 1.7 eV on Mn)", "starting_structure": "a calculated one from the Materials Project"}, "ground_state": {"method": "r²SCAN+U", "program": "dft", "energy_above_hull_meV_per_atom": 0, "magnetic_order": "antiferromagnetic"}, "notes_on_the_results": {"notes": ["Where the asymmetry is near 1, Vzz's sign and axis say little."]}, "run_times": {"this_property": ["r²SCAN+U single point with electric field gradients (60 atoms, 54 k-points, spin-polarised): 2.0 min on 16 vCPUs (AMD EPYC)."]}}